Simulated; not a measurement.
{"formula": "Rb2KCrF6", "space_group": "Fm-3m", "property": "magnetic ground state among collinear orders", "method": {"name": "r²SCAN+U (U = 1 eV on Cr)", "program": "dft", "known_error": "On oxides and halides with a U in our tests, it told rightly whether a magnet has a net moment or is an antiferromagnet in 158 of 184, missed measured ordered moments by 0.3 μB on average, and gave an order to 10 of 11 that really have none. Its competing phases and elements may have used one too. Put on one zero, their energies agreed within 0.13 meV per atom in nine of ten, but about one magnetic run in fifty ended in another state."}, "notes": ["The moments are spins alone, and a site's is that within a sphere whose radius is about 0.4 of its atom's shortest bond.", "In our tests on five chlorides and bromides, the gap in r²SCAN with a U was up to 1.5 eV too narrow. We have tested no fluoride, whose gap may be several eV too narrow."], "caution": "Some of these results are doubtful; see the notes after them.", "structure": {"cell": {"a": 8.814}, "sites": [["Rb", "8c", 0.25, 0.25, 0.25], ["K", "4a", 0, 0, 0], ["Cr", "4b", 0.5, 0.5, 0.5], ["F", "24e", 0.2829, 0, 0]], "relaxed_in": "r²SCAN+U (U = 1 eV on Cr)", "starting_structure": "a measured one from the Crystallography Open Database"}, "values": {"magnetic_order": "ferromagnetic", "kind_of_order_is_decided_in_this_method": false, "net_moment_μB_per_formula_unit": 3.0, "magnetisation_T": 0.2, "site_moments_μB": {"Cr": 2.41}, "list_of_orders": [{"order": "spins opposed in 2/3 of the Cr–Cr pairs at 6.23 Å", "energy_meV_per_magnetic_atom": -0.1}, {"order": "spins opposed in half of the Cr–Cr pairs at 6.23 Å", "energy_meV_per_magnetic_atom": -0.1}, {"order": "parallel spins", "energy_meV_per_magnetic_atom": 0}, {"order": "no moments", "energy_meV_per_magnetic_atom": 3884}]}, "ground_state": {"method": "r²SCAN+U", "program": "dft", "energy_above_hull_meV_per_atom": 0}, "notes_on_the_results": {"notes": ["By their coarse meshes of k-points, the list's energies can be several meV off.", "The lowest orders that were compared lie within 1 meV per magnetic atom of each other, so in this method the crystal would order only below about 10 K, if at all, unless other pairs of spins couple more strongly.", "The magnetic order is undecided, since the lowest states are too close to rank with confidence. One of them has opposed spins and no net moment, and the values are for another.", "No state is clearly lower than this one, of those found from four collinear starts. The list's distances and energies, per Cr, are from rougher runs with fewer k-points, on the structure relaxed from parallel spins. With the full k-points, and relaxed only where that promised a gain, the best other state lies 0.1 meV per Cr lower. That is so slight that parallel spins are shown by convention. In the rougher runs, an opposed order at −0.1 meV per Cr has a gap in r²SCAN+U that is 0.12 eV wider than parallel spins'. In the list, the state at +3884 is a metal."]}}